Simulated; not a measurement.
{"formula": "Co2C", "space_group": "Pnnm", "property": "a calculation that gave no result", "of": {"calculation": "a swap", "settings": {"elements": "electronegative"}}, "method": {"name": "a swap, for the crystal as relaxed in r²SCAN", "program": "dft"}, "notes": ["The remaining notes are on the crystal's structure and ground state.", "r²SCAN puts the magnetic metals Cr, Fe and Co too low in energy beside many of their compounds, so one that has been made can seem unstable, most of all where that element is among its competing phases.", "r²SCAN can give a metal moments that are too large, or that the real one lacks, and can choose the wrong order."], "structure": {"cell": {"a": 4.293, "b": 4.41, "c": 2.855}, "sites": [["Co", "4g", 0.2591, 0.3469, 0], ["C", "2a", 0, 0, 0]], "relaxed_in": "r²SCAN", "starting_structure": "a measured one from the Crystallography Open Database"}, "ground_state": {"method": "r²SCAN", "program": "dft", "energy_above_hull_meV_per_atom": 251, "magnetic_order": "antiferromagnetic"}, "notes_on_the_results": {"notes": ["The calculation didn't finish."]}, "run_times": {"this_calculation": ["The learned potential PET-OMat, relaxations of a supercell with an antisite pair (96 atoms, 1 defect position): 30 s on 16 vCPUs (Intel Xeon).", "r²SCAN relaxation in a fixed cell, with its SCF unconverged, 2 runs (96 atoms, 3×3×3 k-mesh, spin-polarised): 51 to 77 min each on 16 vCPUs (AMD EPYC).", "r²SCAN relaxation in a fixed cell, out of memory (96 atoms, 3×3×3 k-mesh, spin-polarised): 8 s on 32 vCPUs (AMD EPYC).", "r²SCAN single point (6 atoms, 3,072 k-points, spin-polarised): 17 s on 16 vCPUs (AMD EPYC).", "r²SCAN single point (6 atoms, 432 k-points, spin-polarised): 15 s on 4 vCPUs (AMD EPYC).", "Together these used 34 vCPU-hours."]}}